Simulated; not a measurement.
{"formula": "SmBiNi2O6", "space_group": "R3", "property": "electric field gradients and quadrupole couplings", "method": {"name": "r²SCAN+U (U = 2.4 eV on Ni)", "program": "our DFT code", "known_error": "In our tests on 74 crystals, none a known magnet or with a U, 83 quadrupole couplings lay typically 10% from the measured ones, but small ones can be far off, and in four salts with nearly degenerate d orbitals Fe's Mössbauer splittings were mostly 1.6 to 3 times too large."}, "notes": ["The gradients are for atoms at rest. Vzz is the tensor's principal value of largest size. A coupling is the size of eQVzz/h, for the isotope's tabulated quadrupole moment Q (Stone, IAEA, INDC(NDS)-0833, 2021, and for Bi arXiv:2503.19488). A site's number counts its element's sites in the structure's order. The gradients are calculated with harder PAW data than usual, which can change the gradients at elements other than Bi by about a tenth.", "Spin–orbit coupling is left out, which can move the gradients at and beside Bi. In our tests it moved some heavy elements' by next to nothing, and Bi's in Bi₂Se₃ by over half.", "The gradients are those of the magnetic state, whose order, uneven filling of the orbitals or slight distortion can give a site a gradient or an asymmetry that the structure's symmetry forbids. Where it makes a site's atoms differ, the largest is given. An NQR line leaves out the hyperfine field of that order, which would split it.", "Any hyperfine field from the 4f moments of Sm is left out.", "The remaining notes are on the crystal's structure and ground state.", "Sm is calculated as trivalent, with its 4f electrons held in the core, so their moment and levels are left out. Its PAW file is pslibrary's, regenerated with an added f projector that was set by agreement with VASP.", "Sm's empty 4f level may really lie below the conduction band, and narrow the gap.", "In our tests on oxides of divalent Mn or Ni, the gap in r²SCAN with a U was mostly too narrow, by up to 1.8 eV.", "The ground state's values with spin–orbit coupling are our DFT code's without it, plus the changes that VASP finds in r²SCAN+U, since our DFT code can't add it with our PAW files that hold 4f electrons in the core.", "r²SCAN+U can choose the wrong magnetic order, or give one to a crystal that really has none."], "caution": "Some of these results are doubtful; see the notes after them.", "values": {"sites": {"Sm": {"Vzz_1e21_V_per_m2": null}, "Bi": {"Vzz_1e21_V_per_m2": 8.09, "asymmetry": 0.0, "Vzz_axis": "along c", "isotope": "209Bi", "quadrupole_coupling_size_MHz": 82.5, "highest_NQR_line_MHz": 13.8}, "Ni1": {"Vzz_1e21_V_per_m2": 0.172, "asymmetry": 0.0, "isotope": "61Ni", "quadrupole_coupling_size_MHz": 0.673, "highest_NQR_line_MHz": 0.337}, "Ni2": {"Vzz_1e21_V_per_m2": 0.42, "asymmetry": 0.0, "isotope": "61Ni", "quadrupole_coupling_size_MHz": 1.63, "highest_NQR_line_MHz": 0.814}, "O1": {"Vzz_1e21_V_per_m2": 10.4, "asymmetry": 0.65, "isotope": "17O", "quadrupole_coupling_size_MHz": 6.43, "highest_NQR_line_MHz": 1.8}, "O2": {"Vzz_1e21_V_per_m2": -6.86, "asymmetry": 0.57, "isotope": "17O", "quadrupole_coupling_size_MHz": 4.25, "highest_NQR_line_MHz": 1.21}}}, "structure": {"cell": {"a": 5.418, "c": 14.286}, "sites": [["Sm", "3a", 0, 0, 0], ["Bi", "3a", 0, 0, 0.4833], ["Ni", "3a", 0, 0, 0.2778], ["Ni", "3a", 0, 0, 0.7819], ["O", "9b", 0.0145, 0.3678, 0.5401], ["O", "9b", 0.0231, 0.6123, 0.0452]], "relaxed_in": "r²SCAN+U (U = 2.4 eV on Ni)", "starting_structure": "a calculated one from the Alexandria database"}, "ground_state": {"method": "r²SCAN+U", "program": "our DFT code", "energy_above_hull_meV_per_atom": 41, "magnetic_order_without_4f_moments": "ferrimagnetic"}, "notes_on_the_results": {"notes": ["In 10²¹ V/m², Vzz comes out as +18.4 (asymmetry 0.00) at Sm. That isn't given as a value, since the 4f electrons are frozen as a round shell, which leaves out their own gradient.", "By Löwdin's projections, Bi's p orbital along the axis of Vzz holds 0.57 electrons, and the two across it 0.57 each on average. These counts move charge from anions to cations, so they compare only between sites with like neighbours, and to about 0.03 electron. In our tests an imbalance of under 0.2 electron followed the gradient poorly.", "The gradient at Ni1 and Ni2 is less sure than the known error says. In our repeats of gradients over 0.3 × 10²¹ V/m² that passed our other checks, our DFT code's and VASP's sizes differed by over a quarter at 17 of 48 sites of Ni and 12 of 44 of Ir, against 4% of all others.", "The remaining notes are on the crystal's structure and ground state.", "Its opposed Ni moments are equal, as in an antiferromagnet, and it counts as ferrimagnetic only because no symmetry relates their sites."]}, "run_times": {"this_property": ["Our DFT code, r²SCAN+U single point with electric field gradients (10 atoms, 7×7×7 k-mesh, spin-polarised, 800 eV cutoff): 1.8 min on 4 vCPUs (Intel Xeon).", "Our DFT code, r²SCAN+U single point (10 atoms, 7×7×7 k-mesh, spin-polarised): 2.6 min on 4 vCPUs (Intel Xeon).", "Together these used 18 vCPU-minutes."]}}